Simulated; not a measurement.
{"step": "AlH(Me-amd)* → Al(Me-amd)* + H*", "abbreviations": {"Me-amd": "N,N'-dimethylacetamidinate, C4H9N2"}, "face": "IrAl(110)", "about": "Part of a network of reactions for the thermal atomic layer deposition of IrAl on itself. The slab was cut from the crystal at rev-vdW-DF2's lattice (a = 3.006 Å), and is 6.5 Å thick, with its lowest 50% of atoms held and Al and Ir outermost. In rev-vdW-DF2 it had the lowest surface energy, by only 1 to 3%, of 8 endings of 5 low-index faces that aren't polar, each in its smallest cell, at chemical potentials midway between those of the film's equilibria with its two neighbouring solids. In rev-vdW-DF2's tests of this slab with Cl, CO and an adatom, a finer k-mesh than the energies' moved an energy of adsorption by up to 0.04 eV (2.2%), a wider cell (where the site was the same) by 0.02 eV (1.0%), and more held layers by 0.08 eV (4.1%), where the percentages are of those energies' mean size.", "method": "Plane-wave PAW DFT in our DFT code. rev-vdW-DF2 made the structures and vibrations, from starts that learned potentials proposed, and r²SCAN+rVV10, optB88-vdW and RPBE are single points on those structures. optB88-vdW is close kin to rev-vdW-DF2, so their agreement shows little, and RPBE has no dispersion, so it binds large fragments too weakly. A star marks what is adsorbed. Each fragment is alone in its cell on a clean face, where a film that grows is crowded and rough. Energies are electronic, with no zero-point energy unless they say so. The slab is Al32Ir32, with its lowest 32 atoms held, in a cell of 1.02 nm² by 25 Å, with a dipole correction. Its k-mesh is 2×2 shifted for structures and 3×3 for energies, which are extrapolated from a Gaussian smearing of 0.2 eV. Each energy had a search for lower electronic states. rev-vdW-DF2's also tested for a magnet, and the other methods have spin only where it found one. Wavenumbers are with the slab held still, so by the reduced mass the stretch of a bond to one of its atoms is too low, by up to about half where that atom is much the lighter. Reactants and products are each at their lowest found, and apart, from runs that aren't among those timed here. Atoms count as bonded within 1.22 times the sum of their covalent radii plus 0.1 Å, and hollows of different stacking aren't told apart.", "search": "The learned potential PET-MAD began 18 scans and 40 guesses with the bonds half made, and refined the lowest, which it also tried at 24 other places. Another learned potential climbed from 32 copies of the lowest tops. DFT tried 1 of the lowest paths, and a lower one may exist. Moves between sites and conformers are taken to be faster than the step. One calculator jumped between all these structures, which is the likely cause of any warning on its trajectory's energy.", "known_errors": ["Against 15 barriers of small molecules on Ru, Rh, Ir and NiAl, derived from measurements (three are those of functionals that match molecular beams, one of them RPBE), the mean absolute error was 0.41 eV (46% of the mean size) in rev-vdW-DF2, 0.50 (55%) in r²SCAN+rVV10, 0.35 (39%) in optB88-vdW and 0.16 (18%) in RPBE. On average rev-vdW-DF2 put the 7 from the gas 0.56 eV (77%) too low, the 5 splittings on the surface 0.29 eV (31%) too low and the 3 recombinations 0.28 eV (22%) too high. In rev-vdW-DF2, 29 differences between them of over 0.2 eV (0.87 on average) were 58% off, and 86% had the right sign. So rev-vdW-DF2 missed our pass mark (0.2 eV and 25%, with differences under 50% off and 85% right in sign). RPBE met it. Trends between faces are barely tested. No measured case had a halogen, a precursor or a large ligand, or was on Mo or a silicide.", "In all 26 whole reactions that were checked against tabulated enthalpies (of metal halides, carbonyls and RuO₄), all four methods put the way from the gaseous precursor to the film too far uphill, by a mean 1.6 to 1.9 eV a molecule (47% to 57% of the mean size). Their spread doesn't show this error, and how it's shared among the steps is unknown.", "A random 162 steps were searched again on PET-MAD alone, about three times as hard and from another seed. In rev-vdW-DF2 its top was over 0.1 eV lower (about 14% of a typical barrier) in 24, and that much higher in 11. Only 10 of the lower ones were converged saddles that lead to the products, and those were at most 0.5 eV lower.", "As a test of the program alone, VASP made r²SCAN+rVV10 single points on the same structures for 1099 steps of smaller fragments without spin. Its barriers differed from our DFT code's by a mean 0.004 eV (0.6% of their mean size), and by at most 0.03."], "outcome": "The top is a saddle that was converged on DFT's forces, with a negative curvature along its mode. DFT relaxations from its two sides gave the structures before and after it. Those could stop at 0.05 eV/Å, so either may be a shelf and no true minimum. The Al–H distance is already 2.08 Å in the minimum before this saddle, as such a bond is stretched in the reactant too.", "top_above_the_reactants_eV": {"rev-vdW-DF2": 0.19, "r²SCAN+rVV10": 0.22, "optB88-vdW": 0.22, "RPBE": 0.2, "range": "0.03 eV, 14% of their mean size (0.03 eV without RPBE)"}, "reaction_energy_eV": {"rev-vdW-DF2": -0.03, "r²SCAN+rVV10": 0.0, "optB88-vdW": -0.04, "RPBE": -0.03, "range": "0.04 eV, of values near zero (0.04 eV without RPBE)", "signs": "too near zero to tell"}, "rates": {"about": "By transition-state theory, at kT/h over the highest in free energy of the top and the two sides, with no tunnelling, diffusion or count of equivalent paths. Where two fragments meet, a constant is per site, and is to be multiplied by both coverages. The adsorbate's atoms vibrate harmonically on a rigid slab, with imaginary modes and those under 50 cm⁻¹ raised to that, which understates the entropy of what is loosely bound.", "°C": [200, 300, 400], "forward": {"rev-vdW-DF2_zero_point_change_to_the_top_eV": -0.07, "rev-vdW-DF2_prefactor_over_the_top_at_300_°C_per_s": "1.4e+13", "log10_rate_constant_per_s": {"rev-vdW-DF2": [11.7, 12.0, 12.2], "r²SCAN+rVV10": [11.5, 11.8, 12.1], "optB88-vdW": [11.4, 11.8, 12.0], "RPBE": [11.7, 12.0, 12.2], "range": [0.3, 0.2, 0.2], "range_without_RPBE": [0.3, 0.2, 0.2]}}, "backward": {"rev-vdW-DF2_zero_point_change_to_the_top_eV": -0.06, "rev-vdW-DF2_prefactor_over_the_top_at_300_°C_per_s": "7.1e+12", "log10_rate_constant_per_s": {"rev-vdW-DF2": [11.0, 11.3, 11.6], "r²SCAN+rVV10": [11.1, 11.4, 11.7], "optB88-vdW": [10.6, 11.1, 11.4], "RPBE": [11.0, 11.4, 11.6], "range": [0.5, 0.3, 0.3], "range_without_RPBE": [0.5, 0.3, 0.3]}}}, "in_rev-vdW-DF2": {"apart": {"AlH(Me-amd)*": "Al to 2 Al and 2 Ir; H to 1 Ir", "Al(Me-amd)*": "Al to 2 Al and 2 Ir", "H*": "H to 1 Ir"}, "along_the_path": {"before": {"eV_against_the_top_on_the_structures_mesh": -0.21, "parting_Al1–H17_Å": 2.08, "bonded": "Al to 2 Al and 2 Ir; H to 1 Ir"}, "top": {"eV_against_the_top_on_the_structures_mesh": 0.0, "parting_Al1–H17_Å": 3.0, "bonded": "Al to 2 Al and 2 Ir; H to 1 Ir"}, "after": {"eV_against_the_top_on_the_structures_mesh": -0.01, "parting_Al1–H17_Å": 3.17, "bonded": "Al to 2 Al and 2 Ir; H to 2 Ir"}}, "at_the_top": {"bonds_to_the_slab_Å": {"Al1–Ir(s)": [2.46, 2.52], "Al1–Al(s)": [2.94, 2.95], "H17–Ir(s)": [1.71]}, "own_bonds_Å": {"Al1–N6": 1.93, "C2–N6": 1.45, "Al1–C7": 2.35, "N6–C7": 1.34, "C7–C8": 1.49, "Al1–N12": 1.93, "C7–N12": 1.34, "N12–C13": 1.45}, "bader_charge_e": 1.15, "bader_charges_e": {"Al1": 2.15, "C2": 0.37, "N6": -1.37, "C7": 0.98, "C8": 0.02, "N12": -1.37, "C13": 0.37}, "work_function_eV": {"clean": 5.22, "with_it": 3.54}, "d_band_centre_of_the_bonded_atoms_when_clean_eV": -1.69, "largest_move_of_a_slab_atom_Å": 0.17, "wavenumbers_cm-1": "331i 36i 23 34 39 77 88 106 115 139 147 151 193 232 263 284 331 516 555 583 588 800 935 1010 1065 1087 1105 1128 1142 1256 1347 1387 1406 1417 1428 1441 1444 1445 1447 1499 1513 1576 2893 2896 2940 2942 2952 3002 3003 3018 3052", "structure_Å": "Al1 0.00 0.00 1.86; C2 -2.08 1.38 3.89; H3 -2.76 0.73 4.47; H4 -2.63 1.76 3.03; H5 -1.81 2.24 4.53; N6 -0.92 0.66 3.42; C7 0.03 0.13 4.21; C8 0.07 0.25 5.69; H9 -0.94 0.26 6.11; H10 0.64 -0.57 6.14; H11 0.56 1.19 5.98; N12 0.95 -0.50 3.46; C13 2.16 -1.12 3.96; H14 2.67 -1.62 3.13; H15 2.86 -0.37 4.39; H16 1.95 -1.88 4.73; H17 1.62 2.39 1.06; Al(s) -1.74 1.32 -0.10; Al(s) 1.84 -1.21 -0.10; Ir(s) -0.80 -1.15 -0.16; Ir(s) 0.95 1.31 -0.08"}}, "doubts": ["Some of these results are doubtful; see the notes after them."], "notes_on_the_results": {"doubts": ["AlH(Me-amd)* is 0.87 eV higher in rev-vdW-DF2 in the lowest pose found with no bond past the usual limit."]}, "run_times": ["a search for a fragment's poses with the learned potential PET-MAD (81 atoms): 1,387 s on 16 vCPUs (Intel Xeon).", "a search for a step's saddles with the learned potential PET-MAD (81 atoms): 949 s on 16 vCPUs (AMD EPYC).", "rev-vdW-DF2 search for a saddle and its ends in our DFT code, with the learned potential PET-MAD choosing the steps, 2 runs (81 atoms): 162 to 515 s each on 16 vCPUs (Intel Xeon).", "rev-vdW-DF2 relaxation of a slab in our DFT code (64 atoms): 18 s on 16 vCPUs (AMD EPYC).", "rev-vdW-DF2 single point on a slab in our DFT code, with a search for lower electronic states, 3 runs (64 to 81 atoms): 13 to 199 s each on 16 vCPUs (AMD EPYC).", "r²SCAN+rVV10 single point on a slab in our DFT code, with a search for lower electronic states, 2 runs (64 to 81 atoms): 79 to 97 s each on 16 vCPUs (AMD EPYC).", "optB88-vdW single point on a slab in our DFT code, with a search for lower electronic states, 2 runs (64 to 81 atoms): 30 to 35 s each on 16 vCPUs (AMD EPYC).", "RPBE single point on a slab in our DFT code, with a search for lower electronic states, 2 runs (64 to 81 atoms): 19 to 26 s each on 16 vCPUs (AMD EPYC).", "searches for saddles and their ends with a learned potential, and not DFT (81 atoms): 7 s on one shared H100.", "rev-vdW-DF2 force constants of an adsorbate by finite differences in our DFT code, 3 runs (81 atoms): 331 to 574 s each on 16 vCPUs (AMD EPYC, Intel Xeon)."]}